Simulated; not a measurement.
{"formula": "Au4In3Sn", "space_group": "Pmm2", "property": "Mössbauer parameters", "of": {"nucleus": "119Sn"}, "method": {"name": "r²SCAN", "program": "dft", "known_error": "In our tests its isomer shifts missed 27 measured ones by 0.12 mm/s on average, and its splittings were typically a quarter off, and too large for tin(II)."}, "notes": ["The parameters are for atoms at rest. Velocities are for the γ ray of 23.87 keV. The splitting has the sign of eQVzz, for the excited level's tabulated quadrupole moment Q of −132 mb (Stone, IAEA, INDC(NDS)-0833, 2021).", "The isomer shift is against CaSnO₃ or SnO₂, from the density at the nucleus by a straight line that is fitted to the measured shifts of 27 sites. How well it ranks similar crystals hasn't been tested.", "Spin–orbit coupling is left out, which can move the gradients at and beside Au, In and Sn. In our tests it moved some heavy elements' by next to nothing, and Bi's in Bi₂Se₃ by over half.", "Where the asymmetry is near 1, the signs and Vzz's axis say little."], "structure": {"cell": {"a": 3.735, "b": 4.277, "c": 10.633}, "sites": [["Au", "1a", 0, 0, 0], ["Au", "1b", 0, 0.5, 0.1875], ["Au", "1c", 0.5, 0, 0.5039], ["Au", "1d", 0.5, 0.5, 0.6859], ["In", "1a", 0, 0, 0.7353], ["In", "1b", 0, 0.5, 0.4497], ["In", "1c", 0.5, 0, 0.2409], ["Sn", "1d", 0.5, 0.5, 0.949]], "relaxed_in": "r²SCAN", "starting_structure": "a calculated one from the Materials Project"}, "values": {"sites": {"Sn": {"isomer_shift_mm_per_s": 2.46, "quadrupole_splitting_mm_per_s": -0.45, "Vzz_1e21_V_per_m2": 4.72, "asymmetry": 0.96, "Vzz_axis": "along a"}}}, "ground_state": {"method": "r²SCAN", "program": "dft", "energy_above_hull_meV_per_atom": 20, "magnetic_order": "none"}, "notes_on_the_results": {"notes": ["At Sn, a coarser mesh of k-points changes the quadrupole splitting by 0.03 mm/s.", "By Löwdin's projections, Sn's valence shell holds 1.67 s and 2.55 p electrons, of which the p orbital along the axis of Vzz holds 0.81 electrons, and the two across it 0.87 each on average. These counts move charge from anions to cations, so they compare only between sites with like neighbours, and to about 0.03 electron. In our tests an imbalance of under 0.2 electron followed the gradient poorly. In a few test crystals an s electron was worth about +3.6 mm/s of shift, and a p electron −0.4."]}, "run_times": {"this_property": ["r²SCAN single point with electric field gradients, 2 runs (8 atoms): 20 s (1,120 k-points) and 34 s (2,340 k-points) on 16 vCPUs (AMD EPYC).", "r²SCAN single point (8 atoms, 528 k-points): 48 s on 4 vCPUs (AMD EPYC).", "Together these used 18 vCPU-minutes."]}}